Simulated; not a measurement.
{"formula": "CaZnP", "space_group": "C2/m", "property": "band gap", "method": {"name": "HSE06, without phonons or spin–orbit coupling, but for the values that name the coupling", "program": "dft", "known_error": "In our tests on 150 semiconductors to which it gave 1 to 4 eV, HSE06 missed the measured gap by 0.3 eV on average, and was up to about 1 eV too narrow in ionic ones."}, "notes": ["Coordinates of k are in the reciprocal axes of the conventional cell."], "structure": {"cell": {"a": 9.803, "b": 4.07, "c": 6.455, "beta": 100.68}, "sites": [["Ca", "4i", 0.1206, 0, 0.293], ["Zn", "4i", 0.3845, 0, 0.0663], ["P", "4i", 0.1757, 0, 0.7516]], "relaxed_in": "r²SCAN", "starting_structure": "a calculated one from the Open Quantum Materials Database"}, "values": {"band_gap_eV": 1.16, "gap_type": "indirect", "valence_top_at": "zone-boundary point k = (1, 0, 0)", "conduction_bottom_at": "zone-boundary point k = (0, 0, 0.5)", "least_direct_gap_eV": 1.26, "least_direct_gap_at": "zone-boundary point k = (1, 0, 0)", "band_gap_with_spin_orbit_eV": 1.16}, "ground_state": {"method": "r²SCAN", "program": "dft", "energy_above_hull_meV_per_atom": 75, "band_gap_eV": 0.96, "magnetic_order": "none"}, "notes_on_the_results": {"notes": ["Spin–orbit coupling doesn't change the gap in r²SCAN on this structure, and so is taken not to change HSE06's."]}, "run_times": {"this_property": ["HSE06 single point with band energies (6 atoms, 162 k-points, bands at 4 k-points): 16 s on 16 vCPUs (AMD EPYC).", "r²SCAN+SOC single point with band energies (6 atoms, 72 k-points, with a search for the band edges over many further k-points): 7 s on 16 vCPUs (AMD EPYC).", "Together these used 6.1 vCPU-minutes.", "Of these, the runs added for a study of the band edges with spin–orbit coupling (methods run: r²SCAN+SOC) used 1.9 vCPU-minutes.", "A calculation may also rest on runs that weren't added for it."]}}